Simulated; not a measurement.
{"formula": "LaCuZnP2", "space_group": "P3m1", "property": "lattice thermal conductivity", "of": {"temperature_K": 300}, "method": {"name": "the phonons' Boltzmann equation with three-phonon, four-phonon and isotope scattering, and wave-like tunnelling between branches, on forces from r²SCAN", "program": "The DFT code, phono3py 4.13 and FourPhonon 1.3, with our own scripts for the force constants", "known_error": "In our test of r²SCAN near 300 K on 44 crystals that are bonded in three dimensions, it lay typically 13% above single crystals' measured values and 50% above polycrystals', and one in ten was off by a factor of 2."}, "notes": ["The crystal is taken as perfectly ordered, and any mixing of its elements on one kind of site, as in a solid solution, would usually lower the conductivity, and greatly if their masses differ widely.", "The conductivity is a mean over directions, for the perfect lattice as it is at 0 K, whether or not that survives to this temperature.", "The force constants were fitted to the forces in 166 randomly displaced supercells, with Born charges found by perturbation theory with r²SCAN.", "The strongest bonds set the cubic forces' share, which says little of a loosely held atom.", "The carriers' medians are weighted by the heat that each mode carries, and that of the free path needn't be the product of the other two. These medians follow whichever modes still carry the heat, so more scattering can raise them.", "The carriers' speed along a direction is only its part that way, and the figures that name no direction are of the mean.", "Branches are counted from the lowest at each wavevector.", "The phonons' mesh has 2,601 wavevectors, and a listed mode's share of the heat is that of all its equivalent wavevectors together. The modes nearest Γ also stand for the longer waves that the mesh misses, so their shares, and those of the lowest frequencies, depend on the mesh. The four-phonon rates are sampled at random, so the lifetime and share of a mode that is scattered mostly that way can be far off.", "Tunnelling between branches is in the conductivity, and is left out of the shares of the heat and of the medians.", "The grains' walls are taken to scatter every phonon. The values by axis within one grain include tunnelling.", "An element's sites are numbered in the order in which the structure lists them.", "Wavevectors q are in the reciprocal axes of the conventional cell."], "caution": "The crystal's structure or ground state is in some doubt; see the notes after the results.", "values": {"conductivity_W_per_m_K": 5.6, "conductivity_by_axis_W_per_m_K": {"a": 6.9, "b": 6.9, "c": 3.0}, "isotopically_pure_conductivity_W_per_m_K": 5.7, "conductivity_in_100_nm_grains_W_per_m_K": 3.9, "conductivity_by_axis_within_one_100_nm_grain_W_per_m_K": {"a": 4.9, "b": 4.9, "c": 2.0}, "frequency_below_which_heat_is_carried_in_100_nm_grains_cm-1": {"50%": 70, "90%": 111}, "percent_of_heat_by_the_lowest_three_branches_in_100_nm_grains": 81, "lattice_thermal_diffusivity_mm2_per_s": 2.8, "isochoric_heat_capacity_MJ_per_m3_K": 1.99, "heat_carriers": {"median_free_path_nm": 33, "median_speed_km_per_s": 2.5, "median_lifetime_ps": 13, "percent_of_heat_capacity_that_carries_half_the_heat": 1.9}, "heat_carriers_along_the_best_direction": {"median_speed_km_per_s": 1.9, "median_lifetime_ps": 13, "percent_of_heat_capacity_that_carries_half_the_heat": 1.3}, "heat_carriers_along_the_worst_direction": {"median_speed_km_per_s": 1.8, "median_lifetime_ps": 15, "percent_of_heat_capacity_that_carries_half_the_heat": 0.37}, "frequency_below_which_heat_is_carried_cm-1": {"50%": 62, "90%": 100}, "percent_of_heat_by_frequency_cm-1": {"0 to 20": 5, "20 to 40": 22, "40 to 60": 21, "60 to 80": 24, "80 to 100": 18, "100 to 120": 3, "120 to 140": 1, "over 140": 5}, "percent_of_heat_by_branch": {"1": 29, "2": 32, "3": 25, "4": 4, "5": 3, "6": 1, "7 to 15": 7}, "modes_that_carry_the_most_heat": [{"branch": 3, "at": "q = (1/17, 0, 0)", "equivalent_wavevectors": 6, "frequency_cm-1": 30, "speed_km_per_s": 5.3, "lifetime_ps": 37, "percent_of_heat": 3.4}, {"branch": 3, "at": "q = (0, 0, 1/9)", "equivalent_wavevectors": 2, "frequency_cm-1": 30, "speed_km_per_s": 5.5, "lifetime_ps": 54, "percent_of_heat": 1.9}, {"branch": 3, "at": "q = (1/17, 1/17, 1/9)", "equivalent_wavevectors": 12, "frequency_cm-1": 54, "speed_km_per_s": 4.6, "lifetime_ps": 19, "percent_of_heat": 1.9}, {"branch": 2, "at": "q = (1/17, 0, 0)", "equivalent_wavevectors": 6, "frequency_cm-1": 19, "speed_km_per_s": 3.3, "lifetime_ps": 49, "percent_of_heat": 1.7}, {"branch": 1, "at": "q = (1/17, 0, 0)", "equivalent_wavevectors": 6, "frequency_cm-1": 12, "speed_km_per_s": 2.4, "lifetime_ps": 91, "percent_of_heat": 1.7}, {"branch": 3, "at": "q = (1/17, 0, 1/9)", "equivalent_wavevectors": 6, "frequency_cm-1": 38, "speed_km_per_s": 4.5, "lifetime_ps": 26, "percent_of_heat": 1.5}, {"branch": 3, "at": "q = (1/17, 1/17, 0)", "equivalent_wavevectors": 6, "frequency_cm-1": 51, "speed_km_per_s": 5.0, "lifetime_ps": 25, "percent_of_heat": 1.5}, {"branch": 3, "at": "q = (0, 1/17, 1/9)", "equivalent_wavevectors": 6, "frequency_cm-1": 36, "speed_km_per_s": 4.4, "lifetime_ps": 26, "percent_of_heat": 1.5}], "heat_capacity_weighted_anharmonic_linewidth_percent_of_frequency": 1.7, "cubic_forces_at_classical_thermal_displacements_percent_of_harmonic": 20, "four_phonon_percent_of_heat_carrying_phonons_scattering": 25, "tunnelling_percent_of_conductivity": 2}, "structure": {"cell": {"a": 4.055, "c": 6.789}, "sites": [["La", "1a", 0, 0, 0], ["Cu", "1b", "1/3", "2/3", 0.349], ["Zn", "1c", "2/3", "1/3", 0.6084], ["P", "1b", "1/3", "2/3", 0.7153], ["P", "1c", "2/3", "1/3", 0.2556]], "relaxed_in": "r²SCAN", "starting_structure": "a calculated one from the Alexandria database"}, "ground_state": {"method": "r²SCAN", "program": "dft", "energy_above_hull_meV_per_atom": 0, "magnetic_order": "none"}, "notes_on_the_results": {"notes": ["The conductivity would be 45% higher without four-phonon scattering, and 2% lower in the relaxation-time approximation.", "Our own correction for the longest sound waves, which phono3py's mesh samples poorly, gives 7% of the conductivity.", "By the fitted force constants, the lowest optical mode at Γ is 75 cm⁻¹, moving the atoms mostly perpendicular to c, with 48% of its kinetic energy on Zn, 34% on Cu and 17% on P (11% on P1); and the lowest mode of the waves that double the cell, at A, is 25 cm⁻¹, moving the atoms mostly perpendicular to c, with 37% of its kinetic energy on La, 22% on Cu, 21% on Zn and 20% on P (10% on P2). Under 40 cm⁻¹ the fit can be off by tens of cm⁻¹, and can hide a weak instability. A mode can be low because its atoms are heavy, so these shares needn't show which atom is held most loosely.", "A separate calculation of its harmonic spectrum, by frozen waves, found no imaginary mode at its own wavevectors.", "The remaining notes are on the crystal's structure and ground state.", "In r²SCAN, a gap as narrow as this crystal's is often half the real one, or less."]}, "run_times": {"this_property": ["Drawing of randomly displaced supercells: 1 s on 4 vCPUs (Intel Xeon).", "r²SCAN single point, 170 runs: from 10 s (20 atoms, 48 k-points) to 40 s (30 atoms, 100 k-points) on 16 vCPUs (AMD EPYC), summing to 46 min.", "r²SCAN DFPT permittivity and Born charges with their ground state (5 atoms, 288 k-points, further k-points of its own for the field's response): 22 s on 16 vCPUs (AMD EPYC).", "phono3py and FourPhonon, phonon Boltzmann transport with three-phonon scattering and randomly sampled four-phonon processes, after a fit of force constants to given forces (5 atoms, 2,601 three-phonon q-points): 3.1 min on 16 vCPUs (AMD EPYC).", "Together these used 13 vCPU-hours."]}}